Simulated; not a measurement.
{"formula": "RhBr3", "space_group": "C2/m", "property": "one free layer's structure and bands, and the energy to peel it off the crystal", "method": {"name": "r²SCAN+rVV10, with HSE06 for the gap that is marked so", "program": "dft", "known_error": "In our tests its exfoliation energies lay within the wide scatter of measurements for three crystals and 35% under the one measurement for a fourth, the gaps of 11 monolayers were on average a fifth narrower than tunnelling spectra give on a substrate (which itself narrows them), and the ionisation energies of three dichalcogenides were within 0.15 eV of the usual values on a substrate, so that with the narrow gaps their affinities came out 0.4 to 0.6 eV too large, while wide-gap BN's ionisation energy was 1.5 eV too small. Those tests were all without HSE06."}, "notes": ["The layer's values leave out spin–orbit coupling.", "The shortest contact between the crystal's layers is Br–Br.", "The layer was relaxed with about 14 Å of vacuum between its images, keeping its symmetry, and wasn't tested for distortions or unstable vibrations. Its cell is converged to about 0.3% by its stress, with any steps made between relaxations in fixed cells.", "The space group and the ground state are the bulk crystal's, as are the sizes of the errors in the later notes, though their warnings about the method hold for the layer too.", "The remaining notes are on the crystal's structure and ground state.", "In our tests on compounds of Rh, Ir, Pd, Pt or Au with oxygen or a halogen, the gap in r²SCAN+rVV10 was typically 30 to 50% narrower than HSE06's, which may itself be too wide."], "caution": "Some of these results are doubtful; see the notes after them.", "structure": {"free_layer": {"layer_group_in_its_standard_setting": "p-31m", "cell": {"a": 6.297, "b": 6.297, "gamma": 120.0}, "columns": ["element", "x", "y", "height_Å"], "atoms": [["Rh", 0.3333, 0.6667, 0.0], ["Rh", 0.6667, 0.3333, 0.0], ["Br", 0.0, 0.3501, -1.407], ["Br", 0.3501, 0.0, -1.407], ["Br", 0.6499, 0.6499, -1.407], ["Br", 0.0, 0.6499, 1.407], ["Br", 0.3501, 0.3501, 1.407], ["Br", 0.6499, 0.0, 1.407]], "relaxed_in": "r²SCAN+rVV10"}, "bulk_crystal": {"cell": {"a": 6.297, "b": 10.908, "c": 6.337, "beta": 108.15}, "sites": [["Rh", "4g", 0, 0.1666, 0], ["Br", "4i", 0.2235, 0, 0.2348], ["Br", "8j", 0.2472, 0.3254, 0.2325]], "relaxed_in": "r²SCAN+rVV10", "starting_structure": "a calculated one from the Materials Project"}}, "values": {"exfoliation_energy_meV_per_Å2": 15.1, "exfoliation_energy_meV_per_atom": 65, "layer_band_gap_eV": 1.82, "layer_gap_is_direct": null, "layer_least_direct_gap_eV": 1.86, "layer_least_direct_gap_at": "M", "layer_band_gap_hse06_eV": 2.92, "layer_ionisation_energy_eV": 6.44, "layer_electron_affinity_eV": 4.63, "layer_magnetic_order": "none", "layer_thickness_between_outermost_nuclei_Å": 2.81, "layer_strain_when_freed_percent": 0.0, "layer_spacing_in_the_crystal_Å": 6.02, "shortest_contact_between_layers_Å": 3.76}, "ground_state": {"method": "r²SCAN+rVV10", "program": "dft", "energy_above_hull_meV_per_atom": 0, "magnetic_order": "none"}, "notes_on_the_results": {"notes": ["The layer's gap comes out indirect, with its valence top at M and its conduction bottom at a point 0.6 of the way from Γ to K, but by under 0.1 eV, too little for the method to settle.", "In HSE06, by the DFT code, at the same positions and without spin–orbit coupling, the layer's gap is 2.92 eV, direct or nearly so. The crystal's gap in HSE06 is 2.51 eV."]}, "run_times": {"this_property": ["r²SCAN+rVV10 single point, 9 runs (8 atoms): from 7 s to 14 s (both of those: 80 k-points) on 4 vCPUs (AMD EPYC), summing to 86 s.", "r²SCAN+rVV10 relaxation in a fixed cell (8 atoms, 16 k-points, cell with vacuum, 3 steps): 16 s on 4 vCPUs (Intel Xeon).", "r²SCAN+rVV10 single point with band energies (8 atoms, 16 k-points, bands at 18 k-points, cell with vacuum): 12 s on 4 vCPUs (AMD EPYC).", "r²SCAN+rVV10 single point with band energies (8 atoms, 16 k-points, bands at 32 k-points, cell with vacuum): 9 s on 16 vCPUs (AMD EPYC).", "HSE06 single point with band energies (8 atoms, 32 k-points, bands at 1 k-point, cell with vacuum): 24 s on 32 vCPUs (AMD EPYC).", "HSE06 single point with band energies (8 atoms, 80 k-points, bands at 6 k-points): 21 s on 16 vCPUs (AMD EPYC).", "Together these used 28 vCPU-minutes."]}}